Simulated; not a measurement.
{"formula": "Hg3CdTe4", "space_group": "Pmn2_1", "property": "a calculation that gave no result", "of": {"calculation": "the electrons' response", "settings": {"functional": "hse06"}}, "method": {"name": "the electrons' response in HSE06, for the crystal as relaxed in r²SCAN+rVV10", "program": "dft"}, "notes": ["The remaining notes are on the crystal's structure and ground state.", "The ground state's two gaps alone don't show whether spin–orbit coupling has inverted the bands."], "caution": "The crystal's structure or ground state is in some doubt; see the notes after the results.", "structure": {"cell": {"a": 9.207, "b": 7.975, "c": 7.572}, "sites": [["Hg", "2a", 0, 0.1663, 0], ["Hg", "4b", 0.25, 0.3329, 0.4989], ["Cd", "2a", 0, 0.8333, 0.5008], ["Te", "2a", 0, 0.1663, 0.626], ["Te", "2a", 0, 0.8331, 0.1271], ["Te", "4b", 0.2499, 0.6665, 0.6253]], "relaxed_in": "r²SCAN+rVV10", "starting_structure": "a calculated one from the Alexandria database"}, "ground_state": {"method": "r²SCAN+rVV10", "program": "dft", "energy_above_hull_meV_per_atom": 10, "magnetic_order": "none"}, "notes_on_the_results": {"notes": ["The hybrid's run starts from a semilocal one with whole bands filled, and that did not reach self-consistency, as can happen where it has no gap.", "The remaining notes are on the crystal's structure and ground state.", "Another structure of this formula, one from the Materials Project in space group P-43m, lies 6 meV per atom below the crystal.", "The ground state's bands, in r²SCAN+rVV10, touch or overlap only slightly, and that functional can close a real gap."]}, "run_times": {"this_calculation": ["HSE06 single point (16 atoms, 3×3×3 k-mesh): 2.1 min on 16 vCPUs (AMD EPYC).", "HSE06 DFPT permittivity and Born charges with their ground state, with its SCF unconverged, 2 runs (16 atoms, 3×3×3 k-mesh): 64 s to 2.2 min each on 32 vCPUs (AMD EPYC).", "Together these used 2.3 vCPU-hours."]}}